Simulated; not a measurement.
{"formula": "V2B", "space_group": "Fddd", "property": "orbital make-up of the electronic states", "method": {"name": "r²SCAN, with Löwdin's projections of the states", "program": "our DFT code", "known_error": "In our tests on 61 crystals, our DFT code and VASP agreed within 0.05 eV on a centre and 1 point on a share nine times in ten, but another choice of orbitals often changes a share by 10 to 60% of itself, and typically moves a centre by 0.1 eV, or by 0.3 for an early metal's d and 0.7 for a metal's p."}, "notes": ["Our DFT code projects the states on free atoms' orbitals, made orthogonal by Löwdin's method, and our own script averages over energy, so counts and shares are approximate.", "A shell's centre is the mean energy of the middle 80% of its filled states, over all its element's atoms, and its marks are the means around their 10% and 90% points. Its count includes its share of the bonds, so a formally empty shell has one too.", "Energies are from the Fermi level, and states are counted down to −17 eV. A shell may have gaps between its marks, so its centre is a mean and needn't be a level. Weight in a distant band can pull a mark far out, and the centre too.", "Densities of states are of both spins, and are converged to about 5%, except beside narrow peaks and in dips. Those at the Fermi level are averaged over about 0.1 eV, so beside a steep edge they take in its tail.", "The rest of the states lies in shells that aren't named, such as most elements' outer s, or in no orbital, as between the atoms. Most metals' empty p shells aren't projected on, so their neighbours' counts and shares take in part of that weight."], "structure": {"origin_choice": 2, "cell": {"a": 4.37, "b": 7.605, "c": 15.054}, "sites": [["V", "16f", 0.125, 0.2931, 0.125], ["V", "16g", 0.125, 0.125, 0.542], ["B", "16g", 0.125, 0.125, 0.0002]], "relaxed_in": "r²SCAN", "starting_structure": "a calculated one from the Alexandria database"}, "values": {"filled_shells": {"V 3d": {"electrons_per_atom": 3.9, "centre_eV": -1.96, "lower_mark_eV": -4.5, "upper_mark_eV": -0.6}, "B 2p": {"electrons_per_atom": 2.7, "centre_eV": -3.48, "lower_mark_eV": -6.9, "upper_mark_eV": -1.5}}, "states_at_the_fermi_level_per_eV_per_atom": 0.53, "mean_states_per_eV_per_atom_in_ranges_from_the_fermi_level": {"−1.5 to 0 eV": 0.74, "−0.3 to 0 eV": 0.48, "0 to 0.3 eV": 0.62, "0 to 1.5 eV": 0.69}, "shares_at_the_fermi_level_percent": {"V 3d": 92, "B 2p": 3, "the rest": 5}, "states_at_the_fermi_level_per_eV_per_atom_of_its_element": {"V 3d": 0.73, "B 2p": 0.044}}, "ground_state": {"method": "r²SCAN", "program": "our DFT code", "energy_above_hull_meV_per_atom": 61, "magnetic_order": "none"}, "notes_on_the_results": {"notes": ["Within 1.5 eV of the Fermi level the density of states, per eV and atom and averaged over about 0.1 eV, is highest (1.38) at the lower end of that range. Within 1.5 eV of the Fermi level it is lowest (0.46) at −0.10 eV.", "The remaining notes are on the crystal's structure and ground state.", "Another structure of this formula, one built by analogy in space group I4/mcm, lies 5 meV per atom below the crystal."]}, "run_times": {"this_property": ["Our DFT code, r²SCAN single point with density of states (12 atoms, 10×10×10 k-mesh, 18×18×18 k-mesh for the density of states): 48 s on 16 vCPUs (AMD EPYC)."]}}